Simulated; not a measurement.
{"formula": "AgScNpSe4", "space_group": "Imma", "property": "band gap", "method": {"name": "HSE06, without phonons or spin–orbit coupling", "program": "dft", "known_error": "We have no test on such magnets, and in our tests on four magnetic dioxides of actinides HSE06 missed the measured gap by 0.3 eV on average."}, "notes": ["Whether the gap is direct is judged in the zone of the magnetic cell, which is twice as large as the crystal's primitive cell and folds its bands.", "Spin–orbit coupling, which is left out, splits a partly filled f shell, and may change this gap markedly.", "The remaining notes are on the crystal's structure and ground state.", "A partly filled 5f shell has several states in r²SCAN, and a calculation can end in one that is up to 0.1 eV per atom above the lowest, with another gap and another ranking of the magnetic orders.", "The ground state's moments on neptunium are the spins alone, without the orbital moments that spin–orbit coupling brings. The real moments on neptunium, and their order, may be quite different, or they may vanish.", "r²SCAN puts the filled 5f levels of neptunium too high and the empty ones too low, so the real gap may be much wider than r²SCAN's.", "r²SCAN+rVV10 can choose the wrong magnetic order, or give one to a crystal that really has none."], "structure": {"cell": {"a": 7.901, "b": 8.385, "c": 11.196}, "sites": [["Ag", "4e", 0, 0.25, 0.6461], ["Sc", "4c", 0.25, 0.25, 0.25], ["Np", "4a", 0, 0, 0], ["Se", "8h", 0, 0.0289, 0.2497], ["Se", "8i", 0.2412, 0.25, 0.0078]], "relaxed_in": "r²SCAN+rVV10", "starting_structure": "a calculated one from the Alexandria database"}, "values": {"band_gap_eV": 1.78, "gap_type": "indirect", "least_direct_gap_eV": 1.89, "band_gap_with_spin_orbit_eV": null}, "ground_state": {"method": "r²SCAN+rVV10", "program": "dft", "energy_above_hull_meV_per_atom": 32, "band_gap_eV": 1.04, "band_gap_with_spin_orbit_eV": 0.94, "magnetic_order": "antiferromagnetic"}, "notes_on_the_results": {"notes": ["HSE06 with spin–orbit coupling isn't set up here for magnets. The change that the coupling makes in r²SCAN+rVV10 would leave a gap of 1.68 eV, but what it does to this partly filled shell there needn't hold in HSE06."]}, "run_times": {"this_property": ["HSE06 single point with band energies (28 atoms, 15 k-points, bands at 9 k-points, spin-polarised): 31 min on 32 vCPUs (Intel Xeon).", "PBEsol+U single point, 2 runs (28 atoms, 4 k-points, spin-polarised): 58 s to 3.6 min each on 4 vCPUs (Intel Xeon).", "PBEsol+U search for the lowest filling of the orbitals (28 atoms, 4 k-points, spin-polarised, light settings): 11 min on 16 vCPUs (Intel Xeon).", "HSE06 single point with band energies, with its SCF unconverged, 2 runs (28 atoms, 15 k-points, bands at 9 k-points, spin-polarised): 6.5 to 15 min each on 32 vCPUs (Intel Xeon).", "Together these used 31 vCPU-hours."]}}